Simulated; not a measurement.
{"formula": "BaS", "space_group": "Fm-3m", "property": "relaxed structure and ground state", "method": {"name": "PBE", "program": "dft", "in_general": "The crystal is relaxed with density functional theory in a plane-wave PAW code, using PBE, a GGA functional, with spin. DFT starts from a learned potential's guess (PET-MAD or PET-OMat) where that lies near the starting structure, and from the starting structure too where the guess goes far. A few collinear magnetic orders are tried wherever a moment survives, and the relaxation keeps the starting symmetry unless such an order lowers it. All this is at 0 K, for perfectly ordered crystals, without zero-point energy, spin–orbit coupling, a Hubbard U or long-range dispersion forces."}, "values": {"volume_Å3_per_atom": 33.21, "density_g_per_cm3": 4.23, "formation_energy_eV_per_atom": -2.132, "band_gap_eV": 2.23, "least_direct_gap_eV": 2.35, "magnetic_order": "none"}, "structure": {"cell": {"a": 6.429}, "sites": [["Ba", "4a", 0, 0, 0], ["S", "4b", 0.5, 0.5, 0.5]], "relaxed_in": "PBE", "starting_structure": "a measured one from the Crystallography Open Database", "before_relaxation": {"space_group": "Fm-3m", "cell": {"a": 6.388}, "sites": [["Ba", "4a", 0, 0, 0], ["S", "4b", 0.5, 0.5, 0.5]]}}, "measured": ["Measured at an unlisted temperature: a = 6.388 Å (Wyckoff, Crystal Structures, volume 1, 1963; COD 9008600). The relaxed volume is 1.9% larger."], "notes_on_the_results": {"notes": ["Relaxed BaS: space group Fm-3m, 2 atoms in the primitive cell, 33.21 Å³ per atom, 4.23 g/cm³", "Neighbours: Ba has 6 S at 3.21 Å [BaS₆ octahedron]. S has 6 Ba at 3.21 Å.", "Formation energy: −2.132 eV per atom, from bcc Ba (space group Im-3m) and orthorhombic S₈ (space group Fddd).", "Magnetism: no moments survive from a start with parallel spins.", "Band gap (PBE): 2.23 eV, indirect, from Γ to X. The least direct gap is 2.35 eV, at X."]}, "run_times": {"this_calculation": ["PBE single point, 2 runs (2 atoms): 1 s (5×5×5 k-mesh, spin-polarised) and 2 s (8×8×8 k-mesh) on 4 vCPUs (Intel Xeon).", "PBE relaxation (2 atoms, 5×5×5 k-mesh, 4 steps): 3 s on 4 vCPUs (Intel Xeon).", "PBE single point with band energies, 3 runs (2 atoms, 5×5×5 k-mesh): from 1 s (bands at 6 k-points) to 2 s (bands at 12 k-points) on 4 vCPUs (Intel Xeon), summing to 5 s.", "Together these used 44 vCPU-seconds."]}}